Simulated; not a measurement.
{"formula": "Ca2Ti3O8", "space_group": "C2/m", "property": "point defect", "of": {"defect": "Al on Ti's site", "site": ["Ti", "2a", 0, 0, 0]}, "method": {"name": "r²SCAN supercell at one k-point, searched from several starting structures in PBEsol, relaxed in VASP, given its energies by single points in our DFT code, corrected for its size, and set against HSE06's band edges", "program": "VASP 6.6.1 for the supercells' structures, with our DFT code for their energies, our DFT code for the band edges and the permittivity, and pydefect 0.10.1 for the correction", "known_error": "Twenty-four acceptors' levels were 0.26 eV from measured ones on average, and mostly too deep; formation energies were 0.5 eV off for Schottky and Frenkel pairs, nearly all in halides, and a like calculation of neutral oxygen vacancies was 0.8 eV off. All those tests but the oxygen vacancies' had VASP's energies for the supercells, and not our DFT code's. The cells weren't relaxed again in our DFT code, which would usually change the energies only slightly. A capture's relaxation and emission peak are more sensitive to that."}, "notes": ["Charges from +1 to −1 were calculated, in a supercell of 78 atoms whose images lie 10.1 Å apart. There, at one mean-value k-point, away from Γ, VASP relaxed eleven defect structures with PBEsol, and then, with r²SCAN, the best at each charge that the defect held. A relaxation stops, often at its first step in the second functional, once it is predicted to gain under 4 meV more in the first or 8 meV in the second, and that gain is counted. One that runs out of steps may have up to 50 meV left. The size correction (after Kumagai and Oba) uses a static permittivity of 11 to 65 by axis. Of two sites it is on the one that is lowest at a charge of −1, by 0.15 eV in PBEsol. Its other charges were started only there, and on another site its levels may differ.", "Each charge's spin was chosen at a k-point that splits degenerate levels, and in PBEsol unless another came close there, so a higher one may be the true one. Only the nearest neighbours are listed, so longer bonds may be left out. In such a compound of Ti, HSE06's gap may be too wide as well as too narrow, and the levels' depths err with it. The edges' error also passes into the formation energies of charged states, and of those with a shallow or localised carrier.", "The remaining notes are on the crystal's structure and ground state.", "In a wide-gap oxide of Ti, V, Nb, Ta, Mo or W, the gap in r²SCAN is typically 0 to 15% below the measured edge of absorption, by our tests."], "caution": "Some of these results are doubtful; see the notes after them.", "structure": {"cell": {"a": 11.134, "b": 6.07, "c": 5.05, "beta": 110.51}, "sites": [["Ca", "4i", 0.2747, 0, 0.8382], ["Ti", "2a", 0, 0, 0], ["Ti", "4h", 0, 0.2662, 0.5], ["O", "4i", 0.0994, 0, 0.4054], ["O", "4i", 0.3965, 0, 0.548], ["O", "8j", 0.1037, 0.2201, 0.8933]], "relaxed_in": "r²SCAN", "starting_structure": "a calculated one from the Materials Project"}, "values": {"host_band_gap_eV": 4.42, "stable_charges": [0, -1], "further_charges_may_be_stable": true, "transition_levels": [{"charges": "0/-1", "above_valence_band_eV": 1.01, "below_conduction_band_eV": 3.41}], "formation_energy_with_fermi_level_at_valence_band_top_eV": {"0": 1.99, "-1": 3.0}, "formation_energy_with_fermi_level_in_mid_gap_eV": 0.79, "growth_for_these_energies": {"favours_the_defect": "most", "chemical_potentials_from_elements_at_0_K_eV": {"Al": -6.62, "Ti": -7.83}, "in_equilibrium_with": ["the phases into which the crystal would decompose, in its place", "O₂ gas at 1000 K and 1 bar", "solid CaTi₂O₅ (structure by analogy)", "solid CaTiO₃ from the Materials Project", "solid Al₂O₃ from the Materials Project"]}, "unpaired_electrons": {"0": 1, "-1": 0}, "capture_of_a_carrier": {"charge_before": 0, "captures": "electron", "zero_phonon_line_eV": 3.41, "relaxation_energy_eV": 1.43, "mean_phonon_energy_meV": 65, "huang_rhys_factor": 21.9, "classical_barrier_to_nonradiative_capture_eV": 0.69, "emission_peak_if_radiative_eV": 1.98, "emission_width_at_300_K_eV": 0.78}}, "ground_state": {"method": "r²SCAN", "program": "our DFT code", "energy_above_hull_meV_per_atom": 9, "magnetic_order": "none"}, "notes_on_the_results": {"notes": ["Aligned by the mean electrostatic potential, HSE06's valence-band top lies 0.67 eV below r²SCAN's, and its conduction-band bottom 0.53 eV above r²SCAN's, whose gap is 3.22 eV with the supercell's settings. Unless it is said below, a deep level stays put while those edges move, so its depth changes by that edge's shift.", "The formation energies and levels are from single points in our DFT code with r²SCAN, at the same k-point, on the structures that VASP relaxed: the perfect cell's and the defect's at charges of +1, 0 and −1. The elements' energies are our DFT code's too, as the chemical potentials are. The structures, the spins, the orbitals that decide which states count and the relaxation that follows a capture are VASP's. So are r²SCAN's own gap and band edges above, and the energy by which the perfect crystal traps a carrier, which therefore compares only roughly with the energies here.", "At a charge of −1, it has 6 O at 1.92 Å, where Ti had 6 O at 1.96 Å. At a charge of 0, with one unpaired electron and 84% of the atoms' spin on two O, it has 6 O at 1.86 to 1.95 Å, where Ti had 6 O at 1.96 Å. At a charge of +1, with two unpaired electrons and 81% of the atoms' spin on four O, it has 6 O at 1.85 to 1.94 Å, where Ti had 6 O at 1.96 Å.", "These energies put the crystal 9 meV per atom above its competing phases of other formulas, which is within the functional's error, so it is taken as level with them, which narrows the chemical potentials' range or fixes them.", "At a charge of 0 the defect can capture an electron from the conduction-band bottom, which frees 3.41 eV. The atoms then move, by 2.1 amu^½ Å in mass-weighted distance, and give 1.43 eV to phonons, so the emission peaks at 1.98 eV. Of that relaxation, 0.38 eV is the correction for the cell's size, mostly for the ions' polarisation beyond it. The motion and its forces are only those within the cell. By the forces that set off that motion, the phonons' mean energy is 65 meV, and so the Huang–Rhys factor is 22. That makes the band 0.72 eV wide at half its height in the cold, and 0.78 eV at 300 K. The two states' parabolas cross 0.69 eV up, which is the classical barrier to capture without light. Any error in HSE06's gap passes into these energies. Stiff modes rule the phonons' mean energy, so the Huang–Rhys factor is a lower bound. The electron is taken from its band's edge, though by this method it first traps itself in this crystal, by 0.53 eV, which would lower the zero-phonon line by as much. In our tests in GaN, this method's emission peaks were 0.15 to 0.9 eV too low.", "At a charge of +1, but for the move of the valence-band top to HSE06's, holes are bound hardly more deeply than in the perfect crystal, if at all, and may lie on the host. So that charge isn't counted. Whether a charge more positive than 0 is stable isn't known, since that turns on an energy that this method can't give.", "These numbers aren't settled, and are only for information. With the Fermi level at the valence-band top, the formation energy came out at 1.27 eV at a charge of +1. Counted from the valence-band top, the runs put the level (+1/0) at 0.71 eV.", "O₂ is taken as no richer than at 1000 K and 1 bar, and all else is at 0 K. With the Fermi level less than 1.42 eV below the conduction-band bottom its energy is below zero, so it would form until it had pushed the Fermi level back."]}, "run_times": {"this_property": ["Our DFT code, r²SCAN single point, 5 runs: from 7 s (13 atoms, 60 k-points) to 82 s (78 atoms, 1 k-point, spin-polarised, charged cell) on 4 vCPUs (Intel Xeon), summing to 4.1 min.", "Our DFT code, HSE06 single point with band energies (13 atoms, 32 k-points, bands at 7 k-points): 51 s on 16 vCPUs (AMD EPYC).", "Our DFT code, r²SCAN single point with band energies (13 atoms, 135 k-points, bands at 4 k-points): 11 s on 4 vCPUs (AMD EPYC).", "Our DFT code, r²SCAN DFPT Γ-point phonons, permittivity and Born charges with their ground state (13 atoms, 60 k-points, further k-points of its own for the field's response): 38 s on 4 vCPUs (AMD EPYC 9R45).", "pydefect, finite-size charge corrections, 13 runs: 2 to 3 s each on 4 vCPUs (AMD EPYC), summing to 35 s.", "Its runs, timed or not, include those on the perfect crystal, and any on an element, but not those behind its hull of competing phases."]}}